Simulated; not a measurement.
{"formula": "Dy2O3", "space_group": "Ia-3", "property": "a dopant's or impurity's charge states, levels and formation energy", "of": {"defect": "interstitial Na"}, "series": ["Guests between the atoms in Dy2O3 (Ia-3)", "Na between the atoms in different crystals"], "results": {"r²SCAN": {"method": {"name": "r²SCAN supercell at one k-point, searched from several starting structures in PBEsol, corrected for its size, and set against HSE06's band edges, with the energies of the states that are stable or nearly so from a larger supercell of 160 atoms", "program": "VASP 6.6.1 for the supercells and the alignment of the band edges, and our DFT code for the host's permittivities, gap in HSE06 and competing phases, with our own scripts for the search, the relaxations and the size correction", "known_error": "As it's run here, against 10 measured levels of interstitials (all in Si or Ge), this method was 0.08 eV off on average, or 7% of the gap (18% at worst), where guessing mid-gap is 27% off. Any that it didn't find in the gap (2) count as at its edge. That passed our mark. The tests of the method as it's run here weren't blind: the calculation, and our rules for which values count, were refined after results on those cases had been seen, though nothing was fitted to them. Formation energies were checked only for 8 interstitial 3d metals in Si, and were 0.43 eV (16%) from measured ones on average, and mostly too low.", "formation_energies": "They are VASP's, all lowered by 0.05 eV, which is our DFT code's difference from it on single points at a charge of +1, each with its own elements. That is because VASP's PAW files here are lighter. For these runs in our DFT code, VASP's structures were stretched evenly by 0.67% in length, to its own lattice for this crystal."}, "values": {"host_band_gap_in_HSE06_eV": 5.45, "stable_charges": null, "transition_levels": [{"charges": "+1/0", "above_valence_band_eV": null, "below_conduction_band_eV": null}], "formation_energy_with_fermi_level_at_valence_band_top_eV": {"+1": -2.37, "0": null}, "formation_energy_with_fermi_level_in_mid_gap_eV": 0.36, "growth_for_these_energies": {"favours_the_defect": "most", "chemical_potentials_from_elements_at_0_K_eV": {"Na": 0.0}, "in_equilibrium_with": ["elemental Na"]}}, "bader_charges": {"method": "Bader's partition of r²SCAN's density in our DFT code, on VASP's structures and spins, in units of e. They are usually much smaller than formal charges. For these runs in our DFT code, VASP's structures were stretched evenly by 0.67% in length, to its own lattice for this crystal.", "by_the_cell's_charge": {"+1": {"guest": 0.82, "nearest_neighbours": [{"element": "Dy", "count": 6, "mean_charge": 2.14, "in_the_perfect_crystal": 2.16}, {"element": "O", "count": 6, "mean_charge": -1.46, "in_the_perfect_crystal": -1.44}]}, "−1": {"guest": 0.83, "nearest_neighbours": [{"element": "Dy", "count": 4, "mean_charge": 1.94, "in_the_perfect_crystal": 2.16}, {"element": "O", "count": 6, "mean_charge": -1.46, "in_the_perfect_crystal": -1.44}]}}}, "second_code": {"method": "Our DFT code repeated the stable states in r²SCAN as single points on VASP's structures and spins, with its own PAW files and its own energies of the elements. It then searched each for a lower electronic state, with the spin free and the atoms held. The structures, the band edges, any change in a larger supercell and any hydrogen-like estimate are taken from the first calculation, so those aren't checked. For these runs in our DFT code, VASP's structures were stretched evenly by 0.67% in length, to its own lattice for this crystal.", "formation_energy_from_the_elements_in_mid_gap": {"VASP_eV": 0.41, "dft_eV": 0.36, "difference_as_percent": -12.4}, "search_by_charge": {"+1": "It found no state more than 0.05 eV lower.", "−1": "It found no state more than 0.05 eV lower."}}}, "HSE06": {"method": {"name": "HSE06 supercell at one k-point, with the atoms relaxed from where r²SCAN left them after a search in PBEsol, and corrected for its size, with r²SCAN's changes of energy in a larger supercell of 160 atoms", "program": "Our DFT code, after the semilocal runs in VASP 6.6.1, with our own scripts for the search, the relaxations and the size correction", "known_error": "As it's run here, against 9 measured levels of interstitials (all in Si or Ge), this method was 0.13 eV off on average, or 12% of the gap (28% at worst), where guessing mid-gap is 26% off. Any that it didn't find in the gap (2) count as at its edge. That missed our pass mark, since it lacked over a fifth of the levels. It gave no value for 1 more. The tests of the method as it's run here weren't blind: the calculation, and our rules for which values count, were refined after results on those cases had been seen, though nothing was fitted to them."}, "values": {"host_band_gap_eV": 5.46, "stable_charges": null, "transition_levels": null}}, "DD-RSH-CAM": {"method": {"name": "DD-RSH-CAM supercell at one k-point, with the atoms relaxed from where r²SCAN left them after a search in PBEsol, and corrected for its size, with r²SCAN's changes of energy in a larger supercell of 160 atoms", "program": "Our DFT code, after the semilocal runs in VASP 6.6.1, with our own scripts for the search, the relaxations and the size correction", "known_error": "As it's run here, against 9 measured levels of interstitials (all in Si or Ge), this method was 0.23 eV off on average, or 20% of the gap (54% at worst), and mostly too high, where guessing mid-gap is 26% off. Any that it didn't find in the gap (2) count as at its edge. That missed our pass mark, since it lacked over a fifth of the levels. It gave no value for 1 more. The tests of the method as it's run here weren't blind: the calculation, and our rules for which values count, were refined after results on those cases had been seen, though nothing was fitted to them."}, "values": {"host_band_gap_eV": 6.73, "stable_charges": null, "transition_levels": null}}}, "agreement": "No functional gave this defect settled charges or levels, so there are none to compare.", "formation_energy_from_the_elements_in_mid_gap": {"about": "The guest comes from its element at 0 K, and any atom that it replaces returns to its own, so no compound limits their chemical potentials. The Fermi level is in the middle of HSE06's gap, and each method has its own lowest charge there. The elements have r²SCAN's structures and magnetic orders in each method, but for weak moments and moves worth under 0.05 eV, and any change that r²SCAN found in a larger supercell is added in each. Unless it's noted otherwise, the r²SCAN and rev-vdW-DF2 values are VASP's, shifted by our DFT code's difference from it on single points in r²SCAN. The HSE06 value comes from the same code and supercells as its levels, with no dispersion forces. The rev-vdW-DF2 value comes from single points in VASP on r²SCAN's structures and spins, at each charge within 0.5 eV of the lowest in r²SCAN. HSE06's and rev-vdW-DF2's formation energies haven't been checked against measurements.", "r²SCAN": {"program": "VASP, shifted towards our DFT code", "charge": 1, "energy_eV": 0.36}, "HSE06": {"no_value": "It isn't settled in this method."}, "rev-vdW-DF2": {"program": "VASP, shifted towards our DFT code", "charge": 1, "energy_eV": 0.54}, "agreement": {"on_the_sign": "they agree", "spread_eV": 0.18, "spread_as_percent_of_the_mean_size": 40}}, "explaining_quantities": {"about": "These are for the first supercell, and the charges that came out stable, except those whose energy is only an estimate. Each functional relaxes from the last one's structure, and stops once it's predicted to gain under 8 meV more (16 in r²SCAN, after its first step), so distances may be a few hundredths of an Å off its own minimum, or still the last one's. One k-point can split bonds that should be equal, by as much as 6% for a soft centre in a narrow gap, and so a splitting of that size doesn't show a real distortion. A guest's move off its site may be false too. Orbitals are Kohn–Sham ones at the supercell's one k-point, which misses the band edges, and count from that functional's own valence-band top with no correction for the cell's charge, so they aren't transition levels. The nearest atoms needn't all be bonded.", "host_band_edges_on_r²SCAN's_structure_with_the_mean_potentials_aligned": {"r²SCAN": {"valence_band_top_eV": 0.0, "conduction_band_bottom_eV": 4.52}, "HSE06": {"valence_band_top_eV": -0.75, "conduction_band_bottom_eV": 4.7}}, "host_static_permittivity_in_r²SCAN_principal_values": [12.7, 12.7, 12.7], "r²SCAN": {"moments_and_shares": "within VASP's atomic spheres", "by_charge": {"+1": {"is_settled": false, "no_atom_moved_in_this_functional": true, "nearest_atoms_Å": {"O": [2.3, 2.3, 2.3, 2.3, 2.3, 2.3], "Dy": [2.79, 2.79, 2.79, 2.79, 2.79, 2.79]}, "largest_move_of_a_host_atom_Å": 0.12, "the_cell's_moment_μB": 0, "highest_filled_orbital": {"eV": -0.05, "percent_on_the_guest": 0}, "lowest_empty_orbital": {"eV": 4.85, "percent_on_the_guest": 0}}, "-1": {"is_settled": false, "nearest_atoms_Å": {"O": [2.3, 2.3, 2.3, 2.46, 2.46, 2.46], "Dy": [2.68, 2.71, 2.71, 2.71]}, "largest_move_of_a_host_atom_Å": 0.52, "the_cell's_moment_μB": 0, "highest_filled_orbital": {"eV": 4.13, "percent_on_the_guest": 0}, "lowest_empty_orbital": {"eV": 4.88, "percent_on_the_guest": 0}}}}, "HSE06": {"moments_and_shares": "Hirshfeld's and Voronoi's, in our DFT code", "by_charge": {"+1": {"is_settled": false, "nearest_atoms_Å": {"O": [2.3, 2.3, 2.3, 2.3, 2.3, 2.3], "Dy": [2.78, 2.78, 2.78, 2.78, 2.78, 2.78]}, "largest_move_of_a_host_atom_Å": 0.12, "the_cell's_moment_μB": 0, "highest_filled_orbital": {"eV": -0.09, "percent_on_the_guest": 0}, "lowest_empty_orbital": {"eV": 5.81, "percent_on_the_guest": 1}}, "-1": {"is_settled": false, "nearest_atoms_Å": {"O": [2.29, 2.3, 2.29, 2.46, 2.45, 2.46], "Dy": [2.68, 2.71, 2.72, 2.72]}, "largest_move_of_a_host_atom_Å": 0.53, "the_cell's_moment_μB": 0, "highest_filled_orbital": {"eV": 4.58, "percent_on_the_guest": 1}, "lowest_empty_orbital": {"eV": 5.81, "percent_on_the_guest": 0}}}}, "DD-RSH-CAM": {"moments_and_shares": "Hirshfeld's and Voronoi's, in our DFT code", "by_charge": {"+1": {"is_settled": false, "nearest_atoms_Å": {"O": [2.29, 2.3, 2.3, 2.3, 2.3, 2.3], "Dy": [2.78, 2.78, 2.78, 2.78, 2.78, 2.78]}, "largest_move_of_a_host_atom_Å": 0.11, "the_cell's_moment_μB": 0, "highest_filled_orbital": {"eV": -0.09, "percent_on_the_guest": 0}, "lowest_empty_orbital": {"eV": 7.11, "percent_on_the_guest": 1}}, "-1": {"is_settled": false, "nearest_atoms_Å": {"O": [2.29, 2.29, 2.29, 2.46, 2.46, 2.46], "Dy": [2.67, 2.71, 2.71, 2.71]}, "largest_move_of_a_host_atom_Å": 0.52, "the_cell's_moment_μB": 0, "highest_filled_orbital": {"eV": 5.15, "percent_on_the_guest": 1}, "lowest_empty_orbital": {"eV": 7.12, "percent_on_the_guest": 0}}}}}, "structure": {"host": {"relaxed_in": "r²SCAN", "relaxed_by": "VASP 6.6.1", "cell": {"a": 10.599}, "sites": [["Dy", "8a", 0, 0, 0], ["Dy", "24d", 0.2823, 0, 0.25], ["O", "48e", 0.0986, 0.1412, 0.6295]], "starting_structure": "a calculated one from the Materials Project"}, "defect_in_r²SCAN": {"supercell_vectors_Å": [[0.0, 0.0, -10.599], [0.0, 10.599, 0.0], [10.599, 0.0, 0.0]], "the_16_nearest_atoms_from_the_guest_by_charge_Å": {"+1, not settled": [["O", 1.28, -1.55, -1.12], ["O", 1.55, 1.12, 1.28], ["O", -1.12, -1.28, 1.55], ["O", -1.56, -1.11, -1.28], ["O", -1.28, 1.56, 1.11], ["O", 1.11, 1.28, -1.56], ["Dy", -0.35, -2.77, -0.02], ["Dy", 2.77, 0.02, -0.35], ["Dy", -0.02, 0.35, 2.77], ["Dy", 0.02, -0.34, -2.77], ["Dy", 0.34, 2.77, 0.02], ["Dy", -2.77, -0.01, 0.35], ["O", 1.28, -3.71, 1.15], ["O", 3.71, -1.14, 1.28], ["O", 1.15, -1.27, 3.71], ["O", -1.15, 1.28, -3.71]], "-1, not settled": [["O", 0.23, 0.12, -2.29], ["O", 0.12, -2.29, 0.24], ["O", -2.29, 0.23, 0.12], ["O", -0.15, 2.45, 0.13], ["O", 2.45, 0.13, -0.15], ["O", 0.13, -0.15, 2.45], ["Dy", -1.55, -1.55, -1.54], ["Dy", 1.5, 1.82, -1.34], ["Dy", 1.82, -1.34, 1.5], ["Dy", -1.34, 1.5, 1.82], ["O", -0.1, -2.8, -2.66], ["O", -2.66, -0.1, -2.79], ["O", -2.8, -2.66, -0.1], ["Dy", -1.23, 1.4, -3.55], ["Dy", 1.4, -3.55, -1.23], ["Dy", -3.55, -1.23, 1.41]]}}}, "notes": {"on all the methods": ["Charges from +1 to −1 were calculated, in a supercell of 80 atoms whose images lie 10.6 Å apart. There, at one mean-value k-point, away from Γ, VASP relaxed 46 defect structures with PBEsol, and then, with r²SCAN, the best at each charge that the defect held. A relaxation stops, often at its first step in the second functional, once it is predicted to gain under 4 meV more in the first or 8 meV in the second (16 after its first step), and that gain is counted. One that runs out of steps may have up to 50 meV left. The size correction (after Kumagai and Oba) uses a static permittivity of 12.7. Of the structures in PBEsol, 36 began from random places, at charges of +1, 0 and −1. Where PBEsol left other forms near the best there, the lowest few were relaxed in r²SCAN too. Last, one in PBEsol began from the best structure of a nearby charge. That stage found no clearly lower state that is counted.", "At a charge of −1 the defect has more electrons than its kind usually holds. The extra electrons may be trapped on the host's atoms beside it, and no run shows whether they would be lower if trapped far away.", "Only its likeliest places and some random ones were calculated, so a lower one may have been missed.", "A guest that takes a host atom's site, and leaves that atom between the others, can count as this defect too, but the search often misses such forms. The values aren't compared with those of the two as separate defects, which may cost less.", "Only the nearest neighbours are listed, so longer bonds may be left out.", "Every value leaves out spin–orbit coupling, which in r²SCAN narrows the host's gap by 0.02 eV (0%).", "The host was relaxed with its symmetry kept. On a coarser k-mesh that both codes took, VASP's gap with the supercell's PAW files differs from our DFT code's in HSE06 by +0.041 eV (+0.7%), and in DD-RSH-CAM by +0.044 eV (+0.7%). The conduction-band bottom is set by our DFT code's gap, so depths below it from VASP's cells would change by as much against VASP's own.", "DD-RSH-CAM's share of exact exchange comes from the electronic permittivity in r²SCAN, and wasn't made self-consistent. Fitted to the screening in the random-phase approximation on r²SCAN's bands, its inverse range is 1.41 Å⁻¹.", "The search can still miss a lower structure. In 91 settled defects of a random sample, twelve further random starting structures at each charge that they held lowered the least energy at some Fermi level by over 0.1 eV in 11, in r²SCAN's first supercell. The median of those falls was 0.4 eV (17% of the gap), and the largest 1.9 eV. Counting unstable charges too, 27 of 424 states fell by over 0.1 eV. This record's values include no such further random structures.", "Our DFT code ran the hybrids, and any G₀W₀, on VASP's lattice, where its own r²SCAN has this crystal under a pressure of 3.3 GPa. ", "To scale any error here, 0.1 eV is 1.8% of this crystal's gap in HSE06. The tests and other runs of ours that the methods' notes cite mostly used earlier builds of the programs."], "on r²SCAN": ["Aligned by the mean electrostatic potential, HSE06's valence-band top lies 0.75 eV below r²SCAN's, and its conduction-band bottom 0.18 eV above r²SCAN's, whose gap is 4.52 eV with the supercell's settings. The 4f electrons of Dy are held in the core, so any band edge, level or trapping that they would bring is left out. Unless it is said below, a deep level stays put while those edges move, so its depth changes by that edge's shift.", "With r²SCAN, VASP also relaxed the states that are stable or nearly so in a larger supercell, of 160 atoms whose images lie 15.0 Å apart, and corrected them likewise. That changed their energies by −0.01 eV at +1 and +0.09 eV at −1. The results include those changes, while the structures are the first cell's. Any other charge takes the change of the nearest one that was repeated. Counting from the valence-band top, the first cell alone gave (+1/−1) unsettled at 5.20 eV.", "The level (+1/0) isn't settled: at a charge of 0, the search for a trapped electron found, as its lowest, one that has at most a quarter of its orbital on any one atom, and whose depth this method can't give. Such a carrier can still be a small polaron that one atom shares with its neighbours. By r²SCAN or r²SCAN+rVV10, with the self-interaction taken out, most that we examined had over two thirds of their orbital on seven atoms.", "At a charge of +1, it has 6 O at 2.30 Å and 6 Dy at 2.79 Å. At a charge of −1, it has 6 O at 2.30 to 2.46 Å and 4 Dy at 2.68 to 2.71 Å.", "These further numbers aren't settled. A state at a charge of 0 isn't counted, since a carrier might trap itself more deeply. If it is counted, then by r²SCAN's own states, at +1, 0 and −1, (+1/0) lies 0.42 eV below the conduction-band bottom. At a charge of 0 the search for a trapped electron found one that is bound by 0.63 eV, but only 22% of it lies on its leading atom. The distortion that traps the electron costs 1.23 eV, so that its light would peak at 3.59 eV.", "A charge more negative than 0 would be unusual for this defect, and isn't counted. Whether a charge more negative than 0 is stable isn't known, since that turns on an energy that this method can't give.", "These numbers aren't settled, and are only for information. The charges that came out stable are +1 and −1. With the Fermi level at the valence-band top, the formation energy came out at 3.04 eV or less at a charge of 0 and 8.13 eV at −1. A bound isn't a run's energy, but that of the next charge with a weakly bound carrier added. Counted from the valence-band top, the runs put the level (+1/−1) at 5.25 eV.", "With the Fermi level less than 2.37 eV above the valence-band top its energy is below zero, so it would form until it had pushed the Fermi level back.", "HSE06 often makes so wide a gap too narrow, by a few tenths of an eV or, in the widest, by over 2 eV, so levels may lie further from one edge or both than is given, and one just inside the true gap may be missed. The edges' error also passes into the formation energies of charged states, and of those with a shallow or localised carrier.", "The chemical potentials rest on energies at 0 K in r²SCAN, by our DFT code, of the elements, the host and any competing phases, each relaxed within its symmetry and searched for lower magnetic states in small cells. Those phases were picked from lists of known and predicted crystals by earlier calculations and learned potentials' estimates, so one may have been missed. Unmeasured cells that seem to be only the host with a little of the guest weren't counted.", "In our DFT code's runs too the 4f electrons of Dy were held in the core, which can put a potential that is counted from the metal some tenths of an eV off.", "Between the charges +1 and −1 this Na's Bader charge changes by only 0.01 e, so the carriers that make that difference probably lie mostly on the host's atoms."], "on HSE06": ["Our DFT code then relaxed the perfect cell and three of the defect's structures in HSE06, on the same lattice. The perfect cell's atoms hardly moved. The valence-band top and the gap of 5.46 eV are HSE06's by our DFT code for the crystal's own cell, whose atoms were relaxed likewise, but on a k-mesh and with its symmetry kept. That widened the gap by 0.01 eV. The 4f electrons of Dy are held in the core, so any band edge, level or trapping that they would bring is left out.", "The study in r²SCAN has these doubts. A charge more negative than 0 would be unusual for this defect, and isn't counted. Whether a charge more negative than 0 is stable isn't known, since that turns on an energy that this method can't give. The hybrid started only from its structures, so a level beside a charge of −1 isn't settled here either.", "At each structure's end our DFT code searched for a lower electronic state, with the net spin free. The atoms were held in that search, so it can miss a state that is lower only once they have moved. For the states that count it found none more than 0.03 eV lower.", "With r²SCAN, VASP also relaxed the states that are stable or nearly so in a larger supercell, of 160 atoms whose images lie 15.0 Å apart, and corrected them likewise. That changed their energies by −0.01 eV at +1 and +0.09 eV at −1. HSE06 wasn't run in that cell, and its energies at those charges are given the same changes. Any other charge takes the change of the nearest one that was repeated.", "As the Fermi level rises through the gap, the defect's charge seems to go from +1 to −1. (+1/−1) isn't settled: at a charge of 0, the search for a trapped electron found, as its lowest, one that has at most a quarter of its orbital on any one atom, and whose depth this method can't give. Such a carrier can still be a small polaron that one atom shares with its neighbours. By r²SCAN or r²SCAN+rVV10, with the self-interaction taken out, most that we examined had over two thirds of their orbital on seven atoms. Whatever that state's energy, the charges +1 and −1 cross 5.22 eV above the valence-band top and 0.24 eV below the conduction-band bottom, so the donor level is at least that deep. The charge of −1 may not be stable at all, since the state at a charge of 0 may lie lower.", "Counting from the valence-band top, the study from r²SCAN's energies, in HSE06's gap of 5.45 eV on r²SCAN's structure, has (+1/−1) unsettled at 5.25 eV. Not all of that study's levels are settled.", "At a charge of +1, it has 6 O at 2.30 Å and 6 Dy at 2.78 Å. At a charge of −1, it has 6 O at 2.29 to 2.46 Å and 4 Dy at 2.68 to 2.72 Å.", "The defect's own relaxation in HSE06 gained 0.00 eV at +1 and 0.01 eV at −1.", "These further numbers aren't settled. A state at a charge of 0 isn't counted, since a carrier is held only weakly or loosely, and a distortion that wasn't calculated might trap it. If it is counted, then by HSE06's own states, at +1, 0 and −1, (+1/0) lies 0.44 eV below the conduction-band bottom, and (0/−1) lies 0.04 eV below the conduction-band bottom.", "HSE06 often makes so wide a gap too narrow, by a few tenths of an eV or, in the widest, by over 2 eV, so levels may lie further from one edge or both than is given, and one just inside the true gap may be missed."], "on DD-RSH-CAM": ["Our DFT code then relaxed the perfect cell and three of the defect's structures in DD-RSH-CAM, on the same lattice. The perfect cell's atoms hardly moved. The valence-band top and the gap of 6.73 eV are DD-RSH-CAM's by our DFT code for the crystal's own cell, whose atoms were relaxed likewise, but on a k-mesh and with its symmetry kept. That narrowed the gap by 0.01 eV. The 4f electrons of Dy are held in the core, so any band edge, level or trapping that they would bring is left out. DD-RSH-CAM's share of exact exchange falls from 100% at short range to 25% at long range, which is the inverse of the crystal's electronic permittivity, and is half way between at 0.3 Å.", "The study in r²SCAN has these doubts. A charge more negative than 0 would be unusual for this defect, and isn't counted. Whether a charge more negative than 0 is stable isn't known, since that turns on an energy that this method can't give. The hybrid started only from its structures, so a level beside a charge of −1 isn't settled here either.", "At each structure's end our DFT code searched for a lower electronic state, with the net spin free. The atoms were held in that search, so it can miss a state that is lower only once they have moved. For the states that count it found none more than 0.03 eV lower.", "With r²SCAN, VASP also relaxed the states that are stable or nearly so in a larger supercell, of 160 atoms whose images lie 15.0 Å apart, and corrected them likewise. That changed their energies by −0.01 eV at +1 and +0.09 eV at −1. DD-RSH-CAM wasn't run in that cell, and its energies at those charges are given the same changes. Any other charge takes the change of the nearest one that was repeated.", "As the Fermi level rises through the gap, the defect's charge seems to go from +1 to −1. (+1/−1) isn't settled: at a charge of 0, the search for a trapped electron found, as its lowest, one that has at most a quarter of its orbital on any one atom, and whose depth this method can't give. Such a carrier can still be a small polaron that one atom shares with its neighbours. By r²SCAN or r²SCAN+rVV10, with the self-interaction taken out, most that we examined had over two thirds of their orbital on seven atoms. Whatever that state's energy, the charges +1 and −1 cross 6.22 eV above the valence-band top and 0.51 eV below the conduction-band bottom, so the donor level is at least that deep. The charge of −1 may not be stable at all, since the state at a charge of 0 may lie lower.", "Counting from the valence-band top, the study from r²SCAN's energies, in HSE06's gap of 5.5 eV, has (+1/−1) unsettled at 5.25 eV. Not all of that study's levels are settled.", "At a charge of +1, it has 6 O at 2.30 Å and 6 Dy at 2.78 Å. At a charge of −1, it has 6 O at 2.29 to 2.46 Å and 4 Dy at 2.67 to 2.71 Å.", "The defect's own relaxation in DD-RSH-CAM gained 0.01 eV at +1 and 0.01 eV at −1.", "These further numbers aren't settled. A state at a charge of 0 isn't counted, since a carrier is held only weakly or loosely, and a distortion that wasn't calculated might trap it. If it is counted, then by DD-RSH-CAM's own states, at +1, 0 and −1, (+1/0) lies 0.71 eV below the conduction-band bottom, and (0/−1) lies 0.31 eV below the conduction-band bottom.", "In our tests on oxides of Zn, Cd or main-group metals, DD-RSH-CAM's gap was usually wider than the measured one, in nine of them by 0.7 eV on average. So this gap may be too wide, and levels may lie nearer one edge or both than is given."]}, "run_times": ["HSE06 single point, with a search for lower states, in our DFT code (80 atoms): 390 s on 8 vCPUs (AMD EPYC).", "HSE06 relaxation, with a search for lower states, in our DFT code, 4 runs (80 to 81 atoms): 262 to 1,570 s each on 8 vCPUs (AMD EPYC, Intel Xeon).", "HSE06 band edges of the host in our DFT code (40 atoms): 62 s on 16 vCPUs (AMD EPYC).", "HSE06 relaxation of the host's own cell in our DFT code (40 atoms): 125 s on 8 vCPUs (AMD EPYC).", "HSE06 band edges of the host in our DFT code (40 atoms): 200 s on 8 vCPUs (Intel Xeon).", "DD-RSH-CAM single point, with a search for lower states, in our DFT code (80 atoms): 574 s on 8 vCPUs (AMD EPYC).", "DD-RSH-CAM relaxation, with a search for lower states, in our DFT code, 4 runs (80 to 81 atoms): 232 to 2,415 s each on 8 vCPUs (AMD EPYC, Intel Xeon).", "DD-RSH-CAM band edges of the host in our DFT code (40 atoms): 78 s on 16 vCPUs (AMD EPYC).", "DD-RSH-CAM relaxation of the host's own cell in our DFT code (40 atoms): 244 s on 8 vCPUs (AMD EPYC).", "DD-RSH-CAM band edges of the host in our DFT code (40 atoms): 572 s on 8 vCPUs (Intel Xeon).", "HSE06 single point of a reference in our DFT code (1 atoms): 18 s on 8 vCPUs (AMD EPYC).", "r²SCAN single point, with a search for lower states, in our DFT code, 3 runs (80 to 81 atoms): 59 to 109 s each on 8 vCPUs (AMD EPYC).", "r²SCAN single point of a reference in our DFT code (1 atoms): 4 s on 8 vCPUs (AMD EPYC)."]}